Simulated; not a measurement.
{"guest": "Cu", "face": "ZrSi₂(021)", "about": "Cu in place of Si, from the face inwards. That bears on whether it gathers at the face of a growing film of ZrSi2, or is buried in it. The face was cut from the crystal with a = 3.70, b = 14.79, c = 3.67 Å, with Si outermost.", "method": "Plane-wave PAW DFT in VASP 6.6.1, with its usual datasets at 450 eV. rev-vdW-DF2 made the structures, from the proposals of the learned potential PET-MAD. RPBE, BEEF-vdW and r²SCAN+rVV10 are single points on those, with all lengths scaled to each one's own lattice. The face is an ideal one, in a small cell with no other defect, and energies are electronic unless they say otherwise. The slab is Zr16Si32, 12.2 Å thick with its lowest 16 atoms held, in a cell of 0.61 nm² by 25.7 Å. Its k-mesh is 3×3 for structures and 4×5 shifted for energies, which are extrapolated from a Gaussian smearing of 0.2 eV, and have a dipole correction. The slab's runs have no spin, and each state was tested for a magnet from one start in rev-vdW-DF2. Against rev-vdW-DF2's, lengths are +0.7% in RPBE, +0.0% in BEEF-vdW, -0.2% in r²SCAN+rVV10. The guest is counted from solid Cu, and the atom that it replaces from solid Si, which needn't be in equilibrium with this compound.", "search": "One Si atom was replaced in each of 4 of its planes, which belong to 2 unlike sublattices. Energies are compared within each. At each site, PET-MAD relaxed 32 starts up to 1.5 Å off the site, and DFT the lowest one or two that stayed within 2.4 Å of it and left the other atoms on theirs. Any structure in which whole planes of the film had slid was set aside, even if lower, since these values are for the unfaulted film. The guest may be lower between the atoms, on top of the face, or where a neighbour has filled the site, none of which is sought here, and nor is any barrier.", "known_errors": ["Our check against measurements, mostly quoted ones, had only lone atoms in pure metals, with no halogen and only two on a lattice site. It added the interstitials' zero-point energies. For the deepest H's energy against the enthalpy of solution in the bulk, in 14 cases (H), rev-vdW-DF2 was off by a mean 0.11 eV (24% of their mean size), and by 21% in the changes between them, which met our mark. The first figure is 42% in RPBE, 52% in BEEF-vdW and 23% in r²SCAN+rVV10. For the face's state against the deepest, beside the enthalpy of segregation, in 15 cases (C, S, Si and H), rev-vdW-DF2 was off by a mean 0.29 eV (23% of their mean size), and by 56% in the changes between them, which missed our mark. The first figure is 25% in RPBE, 25% in BEEF-vdW and 30% in r²SCAN+rVV10. Those on a lattice site were off by 0.70 eV (50%) and 0.75 eV (79%), against measurements that we had marked beforehand as weak.", "In random samples, the differences between a case's states and tops moved by a mean 0.01 eV (1% of their mean size) and at most 0.10 eV, in 174 cases, with two more k-points each way in rev-vdW-DF2. Lone atoms' formation energies then moved by a mean 0.01 eV (1% of their mean size) and at most 0.14 eV, in 171 cases. The Bader charges' grid wasn't tested.", "Our DFT code, a second code with its own datasets, differed on the energies between states and tops by a mean 0.02 eV (1% of their mean size) and at most 0.14 eV, in 122 cases, and in r²SCAN+rVV10 by a mean 0.02 eV (1% of their mean size) and at most 0.15 eV, in 122 cases. It didn't repeat the formation energies.", "On lattice sites, a larger slab moved those differences in rev-vdW-DF2 by a mean 0.11 eV (13% of their mean size) and at most 0.53 eV, in 18 cases, and the formation energies by a mean 0.09 eV (5% of their mean size) and at most 0.59 eV, in 20 cases.", "Between the atoms, a larger slab moved those differences in rev-vdW-DF2 by a mean 0.08 eV (4% of their mean size) and at most 0.37 eV, in 9 cases, and the formation energies by a mean 0.05 eV (4% of their mean size) and at most 0.20 eV, in 9 cases.", "With three times the starts, on the same potential, 1 of 119 states and 1 of 15 tops were new or over 0.05 eV lower."], "sites": [{"site_under_the_outermost_atoms_Å": 0.0, "sublattice": "A", "the_guest_lies": "in the site", "formation_energy_eV": {"rev-vdW-DF2": 1.08, "RPBE": 0.96, "BEEF-vdW": 0.91, "r²SCAN+rVV10": 1.29, "range": "0.38 eV, 36% of their mean size", "signs": "agree"}, "energy_over_that_at_5.6_Å_eV": {"rev-vdW-DF2": 0.15, "RPBE": 0.09, "BEEF-vdW": 0.0, "r²SCAN+rVV10": 0.35, "range": "0.35 eV, 237% of their mean size", "signs": "too near zero to tell"}, "in_rev-vdW-DF2": {"move_off_the_site_Å": 0.17, "height_over_the_clean_face's_outermost_atoms_Å": 0.09, "nearest_neighbours_Å": {"Si": [2.37], "Zr": [2.87, 2.87, 2.94, 2.96]}, "bader_charge_e": -0.47, "largest_move_of_a_film_atom_Å": 0.09, "it_and_its_neighbours_Å": "Cu 0.00 0.00 0.09; Si -0.36 -0.07 -2.25; Zr 1.18 2.21 -1.31; Zr 2.02 -1.49 -1.31; Zr -1.47 -2.25 -1.10; Zr -2.32 1.41 -1.09"}}, {"site_under_the_outermost_atoms_Å": 0.4, "sublattice": "B", "the_guest_lies": "beside or over the vacancy, rather than in it", "formation_energy_eV": {"rev-vdW-DF2": 0.15, "RPBE": -0.02, "BEEF-vdW": 0.08, "r²SCAN+rVV10": -0.11, "range": "0.26 eV, of values near zero", "signs": "differ"}, "energy_over_that_at_5.3_Å_eV": {"rev-vdW-DF2": -0.86, "RPBE": -0.96, "BEEF-vdW": -0.89, "r²SCAN+rVV10": -1.21, "range": "0.35 eV, 36% of their mean size", "signs": "agree"}, "in_rev-vdW-DF2": {"move_off_the_site_Å": 1.77, "height_over_the_clean_face's_outermost_atoms_Å": -2.18, "nearest_neighbours_Å": {"Si": [2.25, 2.25, 2.27, 2.35], "Zr": [2.91, 2.92, 2.93, 3.06, 3.07]}, "bader_charge_e": -0.74, "largest_move_of_a_film_atom_Å": 0.27, "it_and_its_neighbours_Å": "Cu 0.00 0.00 -2.18; Si 1.21 -1.86 -1.79; Si 0.31 2.19 -1.78; Si -1.91 -0.43 -3.33; Si 1.67 0.38 -3.78; Zr 2.65 0.61 -1.14; Zr -2.41 1.41 -1.31; Zr -1.59 -2.30 -1.28; Zr 0.11 -1.86 -4.61; Zr -0.70 1.74 -4.61"}}, {"site_under_the_outermost_atoms_Å": 5.3, "sublattice": "B", "the_guest_lies": "in the site", "formation_energy_eV": {"rev-vdW-DF2": 1.01, "RPBE": 0.94, "BEEF-vdW": 0.97, "r²SCAN+rVV10": 1.1, "range": "0.16 eV, 16% of their mean size", "signs": "agree"}, "in_rev-vdW-DF2": {"move_off_the_site_Å": 0.04, "height_over_the_clean_face's_outermost_atoms_Å": -5.33, "nearest_neighbours_Å": {"Si": [2.53, 2.53, 2.55, 2.55], "Zr": [2.85, 2.88, 2.89, 2.89]}, "bader_charge_e": -0.37, "largest_move_of_a_film_atom_Å": 0.11, "it_and_its_neighbours_Å": "Cu 0.00 0.00 -5.33; Si -1.17 1.57 -3.73; Si -0.39 -1.93 -3.73; Si 1.20 -1.59 -6.92; Si 0.40 1.95 -6.92; Zr -1.07 -0.24 -7.96; Zr -2.73 -0.61 -4.60; Zr 1.48 2.27 -4.32; Zr 2.31 -1.43 -4.32"}}, {"site_under_the_outermost_atoms_Å": 5.6, "sublattice": "A", "the_guest_lies": "in the site", "formation_energy_eV": {"rev-vdW-DF2": 0.93, "RPBE": 0.87, "BEEF-vdW": 0.91, "r²SCAN+rVV10": 0.93, "range": "0.06 eV, 7% of their mean size", "signs": "agree"}, "in_rev-vdW-DF2": {"move_off_the_site_Å": 0.06, "height_over_the_clean_face's_outermost_atoms_Å": -5.61, "nearest_neighbours_Å": {"Si": [2.33, 2.34], "Zr": [2.75, 2.75, 2.76, 2.76, 2.97, 2.97]}, "bader_charge_e": -0.73, "largest_move_of_a_film_atom_Å": 0.21, "it_and_its_neighbours_Å": "Cu 0.00 0.00 -5.61; Si 2.05 0.46 -6.61; Si 0.51 0.12 -3.33; Zr -1.90 1.49 -4.29; Zr -1.08 -2.16 -4.29; Zr -0.26 1.86 -7.63; Zr 0.56 -1.80 -7.63; Zr 1.63 2.27 -4.61; Zr 2.44 -1.36 -4.60"}}], "doubts": ["Some of these results are doubtful; see the notes after them."], "notes_on_the_results": {"doubts": ["The state at 5.6 Å may be a magnet, as its test with spin gave no usable energy."]}, "run_times": ["rev-vdW-DF2 single points on a crystal at several volumes in VASP, 3 runs (1 to 6 atoms): 395 to 877 s each on 16 vCPUs (AMD EPYC).", "RPBE single points on a crystal at several volumes in VASP, 3 runs (1 to 6 atoms): 23 to 248 s each on 16 vCPUs (AMD EPYC, Intel Xeon).", "BEEF-vdW single points on a crystal at several volumes in VASP, 3 runs (1 to 6 atoms): 333 to 932 s each on 16 vCPUs (AMD EPYC, Intel Xeon).", "r²SCAN+rVV10 single points on a crystal at several volumes in VASP, 3 runs (1 to 6 atoms): 81 to 2,069 s each on 16 vCPUs (AMD EPYC).", "a search with the learned potential PET-MAD, 5 runs (48 atoms): 31 to 41 s each on 16 vCPUs (AMD EPYC, Intel Xeon).", "rev-vdW-DF2 relaxation of a slab in VASP, with the learned potential PET-MAD choosing the steps, 7 runs (48 atoms): 374 to 1,699 s each on 16 vCPUs (AMD EPYC).", "rev-vdW-DF2 single point on a slab in VASP, with Bader's charges by critic2, 5 runs (48 atoms): 431 to 2,527 s each on 16 vCPUs (AMD EPYC, Intel Xeon).", "RPBE, BEEF-vdW and r²SCAN+rVV10 single points on a slab in VASP, 5 runs (48 atoms): 1,363 to 4,910 s each on 16 vCPUs (AMD EPYC, Intel Xeon).", "rev-vdW-DF2 test for spin in VASP, 5 runs (48 atoms): 939 to 5,801 s each on 16 vCPUs (AMD EPYC, Intel Xeon)."]}